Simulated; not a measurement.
{"formula": "Ba2CoWO6", "space_group": "Fm-3m", "property": "relaxed structure and formation energy", "method": {"name": "r²SCAN+U (U = 2.3 eV on Co and 3 eV on W)", "program": "dft", "known_error": "On oxides and halides with a U in our tests, it missed measured formation enthalpies by 0.03 eV per atom and volumes by 1% on average. Its competing phases and elements may have used any of our builds. Put on one zero, their energies agreed within 0.13 meV per atom in nine of ten, but about one magnetic run in fifty ended in another state."}, "notes": ["A learned potential took the relaxation's first steps, and DFT finished it. No distortion of lower symmetry was looked for, except any that an order of spins or orbitals brings, so the crystal may be unstable against one.", "The values with spin–orbit coupling rest on a further run, with no atom moved and the spins started along c. All the others leave it out.", "The hull is built from a list of measured and predicted phases of these elements, in the same method. Most of those were relaxed by a learned potential and then loosely by DFT, which in a few left the potential's cell as it was.", "The energies of the metals with a U, and of O₂, F₂ and Cl₂, each have a shift that is fitted to measured formation enthalpies.", "The formation energy is relative to bcc Ba, Co's fitted energy, W's fitted energy and O₂'s fitted energy.", "Its gap is called direct or indirect in the zone of the magnetic cell, which is twice as large as the crystal's primitive cell and folds its bands.", "The formation energy isn't corrected for spin–orbit coupling.", "In our tests on oxides, the gap in r²SCAN with a U missed measured ones by 0.5 eV on average, and was about as often too wide as too narrow.", "r²SCAN+U can choose the wrong magnetic order, or give one to a crystal that really has none."], "caution": "Some of these results are doubtful; see the notes after them.", "values": {"formation_energy_eV_per_atom": -2.63, "energy_above_hull_meV_per_atom": 0, "band_gap_eV": 2.71, "gap_is_direct": false, "least_direct_gap_eV": 2.93, "density_g_per_cm3": 7.59, "volume_Å3_per_atom": 13.41, "magnetic_order": "antiferromagnetic", "kind_of_order_is_decided_in_this_method": true, "net_moment_μB_per_formula_unit": 0.0, "band_gap_with_spin_orbit_eV": 2.7, "dimensions_of_bonding": 3, "is_polar": false, "nearest_neighbours_Å": {"W–O": 1.93, "Co–O": 2.13, "Ba–O": 2.87}, "neighbours": {"Ba": "12 O at 2.87 Å [BaO₁₂ cuboctahedron]", "Co": "6 O at 2.13 Å [CoO₆ octahedron]", "W": "6 O at 1.93 Å [WO₆ octahedron]", "O": "1 W at 1.93 Å, 1 Co at 2.13 Å (W–O–Co 180°) and 4 Ba at 2.87 Å"}, "shortest_distances_of_other_pairs_Å": {"Ba–Co": 3.52, "Ba–W": 3.52}, "lowest_mixture_of_other_formulas": [{"formula": "Ba2WO5", "space_group": "Pnma", "share_of_atoms": 0.8, "formation_energy_eV_per_atom": -2.924, "structure_is_from": "the Materials Project"}, {"formula": "CoO", "space_group": "P6_3mc", "share_of_atoms": 0.2, "formation_energy_eV_per_atom": -1.233, "structure_is_from": "the Materials Project"}], "energy_above_that_mixture_meV_per_atom": -44}, "measured": ["Measured at an unlisted temperature: a = 8.108 Å (Martínez-Lope et al., European Journal of Inorganic Chemistry, page 2463, 2002; COD 4031514). The relaxed volume is 0.7% larger. In the measured cell, the relaxed fractional coordinates put every atom within 0.01 Å of its measured place.", "The measured magnetic order is antiferromagnetic, in a pattern of the second kind (type II), at 4.2 K, by neutron diffraction, on a polycrystal (Cox et al., Journal of Applied Physics, 1967).", "The measured ordered moment of its Co atoms is 2 μB, at 2 K, by neutron diffraction, on a powder (quoted by Hanna et al., arXiv:2408.08680, 2024).", "The measured Néel temperature is 14 K, from the magnetic susceptibility, on a single crystal (Hanna et al., arXiv:2408.08680, 2024).", "The measured highest Raman-active phonon that isn't an LO mode is 800 cm⁻¹, by Raman scattering (Liegeois-Duyckaerts and Tarte, Spectrochimica Acta Part A, 1974).", "A real order can be non-collinear, or repeat over a longer distance than any of the few arrangements that are calculated.", "An ordered moment that is measured by neutrons includes the orbital part, and in an antiferromagnet is lowered by zero-point fluctuations of the spins, while a calculated one is the spin within a sphere.", "Measured: optical gap 2.32 eV (powder, surface photovoltage at room temperature).", "Measured: optical gap 2.6 eV (single crystal, surface photovoltage at room temperature).", "Measured: saturation moment per atom 0.21 μB (in a saturating field, 1.6 K, pulsed-field magnetization).", "Measured: volume 13.33 Å³/atom (diffraction).", "Measured: volume 13.30 Å³/atom (diffraction)."], "structure": {"cell": {"a": 8.126}, "sites": [["Ba", "8c", 0.25, 0.25, 0.25], ["Co", "4a", 0, 0, 0], ["W", "4b", 0.5, 0.5, 0.5], ["O", "24e", 0.2627, 0, 0]], "relaxed_in": "r²SCAN+U (U = 2.3 eV on Co and 3 eV on W)", "before_relaxation": {"source": "a measured one from the Crystallography Open Database", "space_group": "Fm-3m", "cell": {"a": 8.108}, "sites": [["Ba", "8c", 0.25, 0.25, 0.25], ["Co", "4a", 0, 0, 0], ["W", "4b", 0.5, 0.5, 0.5], ["O", "24e", 0.2625, 0, 0]]}}, "notes_on_the_results": {"notes": ["Through its 12 O, Ba shares faces with 6 Ba, 4 Co and 4 W, and corners with 12 Ba. Through its 6 O, Co shares faces with 8 Ba, and corners with 6 W. Through its 6 O, W shares faces with 8 Ba, and corners with 6 Co.", "The CoO in the mixture lies 4 meV per atom below its usual form, which is in space group Fm-3m (COD 1533087).", "No other structure of this formula was found to lie lower.", "The relaxed crystal is itself among the listed phases, one from the Materials Project, and the Materials Project or the COD lists a sample in its space group.", "Occupations of the d shells' natural orbitals, out of 1 for each spin, with U = 2.3 eV on Co and 3 eV on W: Co, majority 1.00 × 3, 0.99 × 2 and minority 0.99 × 2, 0.11 × 2, 0.05; W, 0.39 × 2, 0.36 × 2, 0.35 in both spins.", "The electrons with a U may settle in several states, and this is the lowest that a search found in this cell. The orbitals with a U have less symmetry than the starting structure, and the atoms were free to follow."]}, "run_times": {"relaxation_and_ground_state": ["r²SCAN+U single point, 2 runs (10 atoms, 4×4×4 k-mesh, spin-polarised): 9 s each on 4 vCPUs (AMD EPYC).", "r²SCAN+U search for the lowest filling of the orbitals, 2 runs (spin-polarised, light settings): 15 s (20 atoms, 15 k-points) and 38 s (10 atoms, 16 k-points) on 4 vCPUs (AMD EPYC).", "r²SCAN+U single point, 9 runs: from 5 s (10 atoms, 4×4×4 k-mesh, light settings) to 18 s (20 atoms, 32 k-points, spin-polarised, light settings) on 4 vCPUs (AMD EPYC), summing to 99 s.", "r²SCAN+U relaxation, 2 runs (10 atoms, 4×4×4 k-mesh, spin-polarised): 10 s (2 steps) and 16 s (6 steps) on 4 vCPUs (AMD EPYC).", "r²SCAN+U relaxation, 3 runs (spin-polarised): from 10 s (10 atoms, 7×7×7 k-mesh, 2 steps) to 39 s (20 atoms, 200 k-points, 4 steps) on 16 vCPUs (AMD EPYC), summing to 60 s.", "r²SCAN+U single point with band energies, 3 runs (20 atoms, 200 k-points, spin-polarised): from 26 s (bands at 49 k-points) to 32 s (bands at 86 k-points) on 16 vCPUs (AMD EPYC), summing to 84 s.", "r²SCAN+U single point with band energies (20 atoms, 24 k-points, bands at 11 k-points, spin-polarised): 21 s on 4 vCPUs (AMD EPYC).", "r²SCAN+U+SOC single point with band energies (20 atoms, 24 k-points, bands at 11 k-points): 80 s on 16 vCPUs (AMD EPYC).", "Together these used 74 vCPU-minutes."]}}